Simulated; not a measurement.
{"formula": "AgCr2Te4", "space_group": "Fd-3m", "property": "magnetic ground state among collinear orders", "method": {"name": "r²SCAN+rVV10", "program": "dft", "known_error": "On metals of V to Ni other than oxides and halides in our tests, it told rightly whether a magnet has a net moment or is an antiferromagnet in 82 of 96, made strong magnets' net moments 14% too large on average, and gave moments to 13 of 22 that have no magnetic order. Its competing phases and elements may have used one too. Put on one zero, their energies agreed within 0.13 meV per atom in nine of ten, but about one magnetic run in fifty ended in another state."}, "notes": ["The moments are spins alone, and a site's is that within a sphere whose radius is about 0.4 of its atom's shortest bond.", "The values with spin–orbit coupling rest on a further run, with no atom moved and the spins started along c. All the others leave it out.", "The polarisation is averaged over about 0.1 eV.", "Moments that are too large can reverse the polarisation's sign, as they do in iron.", "In our tests, without rVV10, r²SCAN made most magnetic metals' net moments too large, a few by over half. A weak moment can be several times too large, and even a large one may not be real."], "caution": "Some of these results are doubtful; see the notes after them.", "structure": {"origin_choice": 2, "cell": {"a": 11.422}, "sites": [["Ag", "8a", 0.125, 0.125, 0.125], ["Cr", "16d", 0.5, 0.5, 0.5], ["Te", "32e", 0.2618, 0.2618, 0.2618]], "relaxed_in": "r²SCAN+rVV10", "starting_structure": "a measured one from the Crystallography Open Database"}, "values": {"magnetic_order": "ferromagnetic", "kind_of_order_is_decided_in_this_method": true, "net_moment_μB_per_formula_unit": 5.64, "magnetisation_T": 0.35, "site_moments_μB": {"Ag": -0.05, "Cr": 3.11, "Te": -0.17}, "spin_polarisation_at_fermi_level_percent": 25, "with_spin_orbit": {"sizes_of_spin_moments_μB": {"Cr": 3.12, "Te": 0.16}, "net_spin_moment_μB_per_formula_unit": 5.68}, "without_it_on_the_same_k_points": {"sizes_of_spin_moments_μB": {"Cr": 3.12, "Te": 0.16}, "net_spin_moment_μB_per_formula_unit": 5.67}, "list_of_orders": [{"order": "parallel spins", "energy_meV_per_magnetic_atom": 0}, {"order": "spins opposed in 1/4 of the Cr–Cr pairs at 4.04 Å and half at 6.99 Å", "energy_meV_per_magnetic_atom": 33}, {"order": "spins opposed in 1/3 of the Cr–Cr pairs at 4.04 Å and 2/3 at 6.99 Å", "energy_meV_per_magnetic_atom": 42}, {"order": "spins opposed in 2/3 of the Cr–Cr pairs at 4.04 Å and 1/3 at 6.99 Å", "energy_meV_per_magnetic_atom": 86}]}, "ground_state": {"method": "r²SCAN+rVV10", "program": "dft", "energy_above_hull_meV_per_atom": 0}, "notes_on_the_results": {"notes": ["By their coarse meshes of k-points, the list's energies can be several meV off.", "This is the lowest state found from five collinear starts. The list's distances and energies, per Cr, are from rougher runs with fewer k-points, on the structure relaxed from parallel spins. With the two compared states relaxed and with the full k-points, the best other state lies 34 meV per Cr higher. The list leaves out further states, from +106 up.", "Spin–orbit coupling takes the ground state's density of states at the Fermi level from 0.37 to 0.29 per eV per atom."]}}